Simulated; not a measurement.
{"film": "amorphous In–Ga oxide (In:Ga = 1:1)", "defect": "one added H", "series": "Added H atoms in amorphous In–Ga oxide (In:Ga = 1:1), from site to site", "method": "Plane-wave PAW DFT in our DFT code, at the one k-point (¼, ¼, ¼) and at the film's own fixed lattice. r²SCAN found the structures, with the middle of a smooth cutoff at 330 eV in the searches and then at 540 eV. HSE06, DD-PBE0 and HISS are single points at those structures, at 510 eV. DD-PBE0 has 1/ε∞ = 0.275 of exact exchange, by the film's calculated ε∞, and HISS is a double range-separated hybrid. An even number of electrons was relaxed without spin, and then tested for a lower magnetic state in r²SCAN, but in the hybrids only at saddles with a narrow gap. \"HSE06, relaxed\" is no single point, but has each structure converged again in HSE06. At each charge DFT relaxed starting structures about the site, and for a full shell that stayed there a learned potential proposed more. The lowest form at the site was taken, which needn't be the lowest in the cell. Where hops were searched, it then settled, step by step, into any lower minimum that it reaches with its electrons kept, either over less than 0.2 eV or, if that minimum is no hop away, by a way no higher than its lowest hop. Values are for the settled form unless they say otherwise. H was searched throughout one sphere, of radius 3.5 Å about an O, so its forms lie at different places. At +1 it's a hydroxyl. At −1 it was searched as H⁻ on metal, and separately as a hydroxyl beside two electrons that metals trap within 4.2 Å of the H, and a level takes the lower of those in each method unless it says otherwise. That second search mostly began by drawing two metals together as the O between them made way. It had no learned potential, hops or settling, so how fast its form arises is unknown, and charge 0 wasn't started from it. A formation energy has the Fermi level at the conduction edge, counts O from ½O₂ and H from ½H₂ at rest, and has Kumagai and Oba's correction for a charge's images. A level (q/q′) is the Fermi level at which those charges tie. Levels are counted from the same method's conduction edge in the perfect cell, with its atoms at rest, so a negative one is in the gap and a positive one in the band. That edge is at Γ, from a 2×2×2 mesh. Electrons that spread over more than a quarter of the atoms are the band's, and give no value. Atoms' shares and charges, lengths and harmonic wavenumbers are r²SCAN's. A free energy adds the ideal gas and three modes for each atom that comes or goes, and no other change in the film's vibrations or edges. To see whether the glass itself had relaxed, each full shell's form was undone, with any missing O put back in the best of up to 25 holes. A form one hop away wasn't, and may include such a gain. It's the end of one of the lowest few hops, and others may end lower. In, Ga and Zn count as bonded to O within 2.65, 2.35 and 2.5 Å, and to H within 2.45, 2.2 and 2.25. A bond to O is broken or made if it passes that by 0.15 Å on both sides. Coordinates are in Å from the O, the vacant site, the H or the middle of two H.", "film's_making": "The film is modelled by 8 cubic, periodic and stoichiometric cells of 180 atoms, with no surface and no hydrogen of their own. A learned potential cooled each from a melt, at 10 K/ps from 1,900 to 700 K, at no pressure. r²SCAN relaxed the cells to zero pressure, though a cube keeps a shear stress of about 1 GPa, and aged them: it put a vacancy (neutral, and +2) or a proton at each O, or a hydride beside each metal atom, relaxed, undid that and relaxed again, and kept any form that was over 0.04 eV lower with no O–O or metal–metal bond. A wider search can still find lower ones. A sputtered or ALD film isn't made so, and its structure may differ.", "known_errors": "At 34 sites r²SCAN's search was repeated with twice the effort and another seed. Of their 60 forms, 49 kept their energy within 0.05 eV. Seven came out lower, by up to 0.4 eV (about 30% of r²SCAN's gap), and four higher, by up to 0.75. Forms in five compositions were relaxed again in cells eight times as large, in r²SCAN at the lower cutoff and with no new search. Some bare vacancies then gave their electrons to the band, and fell by 0.4 to 1.5 eV (30% of r²SCAN's gap or more), so the small cell can hold forms that a film wouldn't. They were all three neutral ones whose filled level lay within 0.3 eV of the conduction edge, three of 13 from there to 0.7, and seven of nine at +1 within 0.6, but none of 13 deeper forms. With electrons kept at the defect, 39 levels moved by 0.05 eV (root mean square; 4% of that gap), and 81 formation energies by 0.06, but 20 others, in which more than five atoms move over 0.5 Å, by 0.18 (15%). At the same structures, 16 r²SCAN levels differed in VASP by 0.04 eV, and 40 formation energies by 0.07 (root mean squares; 3 and 5% of the gap). From each method's conduction edge, 29 levels lay on average 0.57 eV higher in r²SCAN than in the RPA with G₀W₀'s edge, and 0.40 higher in HSE06 (19 and 14% of G₀W₀'s gap). DD-PBE0's and HISS's differed from the RPA's by 2 and 5% of it (root mean squares), though their gaps are 17% wider. Those tests were made before the hydroxyl was searched at −1. With about twice the starts its energy stayed within 0.05 eV at 17 of 24 sites, fell at six, by up to 0.3 eV (about 25% of r²SCAN's gap), and rose at one, by 0.4. A site then also starts from the whole cell's other minima, which lowered about one in eight, by a median of 0.3 eV and up to 1.2. Others may be missed by as much. In cells eight times as large, 20 forms with two electrons trapped beside one H were relaxed again too. Five of the nine whose filled level lay over r²SCAN's conduction edge or within 0.3 eV of it gave them to the band, but none of 11 deeper ones. With their electrons kept, their levels moved by 0.05 eV (root mean square; 3% of r²SCAN's gap). With the hydroxyl, 13 r²SCAN levels differed in VASP by 0.02 eV (2% of the gap), and 11 lay on average 0.57 eV over the RPA's, HSE06's 0.36 over, DD-PBE0's 0.04 under and HISS's 0.06 over (19, 12, 1 and 2% of G₀W₀'s gap). The correction for images puts its whole charge at the H, which by a model of two point charges lowers its level by about 0.02 eV.", "lab_check": "We found no measured thermodynamic level or formation energy of this defect in an amorphous film, so those and their trends with composition are unchecked. r²SCAN and HSE06 make H a shallow donor in crystalline ZnO, In₂O₃ and β-Ga₂O₃, as H or muonium is observed to be, while DD-PBE0 and HISS put its (+1/−1) level 0.3 eV under β-Ga₂O₃'s conduction edge. In dense amorphous InGaZnO₄ each method makes the lowest H⁺ stabler than the lowest H⁻ up to the conduction edge, in all eight cells, and in HSE06 no neutral atom was stable at any of 58 sites, as measured carriers and muons imply. A hydroxyl beside two trapped electrons, which was searched after that check, is stabler than the cell's lowest H⁺ at the edge in one of them in DD-PBE0 and HISS, and in none in r²SCAN or HSE06. With no bar set, H⁻'s filled level there (at the 50 or so sites where it stood out from the valence band) was on average 27% shallower in HSE06 than a measured state that grows with H but may be OH's, and 3 to 6% deeper in HISS and DD-PBE0. Five of hydrogen's harmonic wavenumbers in crystalline ZnO and In₂O₃ were 5.3% from measured ones in r²SCAN (root mean square, with the stretches' anharmonicity taken out), which just misses our bar of 5%. HSE06's gap of amorphous InGaZnO₄ is 21% under measured ones, and DD-PBE0's and HISS's are 8 to 9% over.", "cell": {"atoms": "In36 Ga36 O108", "side_Å": 13.14, "film's_density_g/cm³": 6.02}, "site": "cell 1, site 140, an O that was chosen at random, apart from its cell's others", "cell's_gap_eV": {"r²SCAN": 1.6, "HSE06": 2.63, "DD-PBE0": 3.58, "HISS": 3.61, "HSE06, relaxed": 2.66}, "calculated_static_permittivity_in_the_correction": 12.9, "charges": [{"charge": "+1", "starting_structures": "61, of which 14 went to another place or bonding", "hydrogen_is": "a hydroxyl", "hydrogen": [{"nearest_O_Å": 1.0, "next_O_Å": 1.61, "between_those_O_Å": 2.59, "nearest_O's_metals": "Ga at 1.88 Å (4 O), Ga at 2.14 Å (5 O), In at 2.33 Å (6 O)", "Bader_charge_e": 0.63}], "from_the_chosen_site_Å": 3.9, "film's_change": {"furthest_move": "O by 0.96 Å", "move_over_0.5_Å": "2 O and 1 Ga", "bonds_broken": "3 In–O and 2 Ga–O", "bonds_made": "1 In–O and 2 Ga–O"}, "atoms_within_3.5_Å_xyz": "H 0.00 0.00 0.00; O 0.00 0.25 0.97; O 0.43 -0.44 -1.49; Ga -1.76 -0.02 1.56; Ga 1.54 -1.73 -0.54; Ga 0.74 2.26 0.87; O -2.68 0.40 0.00; O 2.12 1.74 -0.34; O 1.37 -2.14 1.26; Ga -0.97 -0.33 -2.68; O -2.15 -1.77 1.07; O -1.05 2.70 0.73; In 1.48 -0.43 2.63; In 1.96 0.83 -2.28; O 3.04 -0.79 -1.05; O 1.25 1.80 2.56; O -1.96 -1.80 -2.09", "H's_wavenumbers_cm⁻¹": [3005, 1161, 1027], "formation_energy_eV": {"r²SCAN": -0.65, "HSE06": -0.62, "DD-PBE0": -0.25, "HISS": -0.39, "HSE06, relaxed": -0.59}, "of_which_the_images'_correction_in_r²SCAN_eV": 0.13}, {"charge": "0", "searched_without": "any start from the hydroxyl beside trapped electrons, which with one electron may be a form too, and the lowest", "starting_structures": "2, of which 1 gave electrons to the conduction band", "hydrogen_is": "H on metal", "hydrogen": [{"nearest_O_Å": 2.113, "its_metals": "Ga at 1.92 Å (4 O)", "Bader_charge_e": -0.08}], "from_the_chosen_site_Å": 2.46, "film's_change": {"furthest_move": "O by 1.01 Å", "move_over_0.5_Å": "7 O and 1 In", "bonds_broken": "5 In–O and 2 Ga–O", "bonds_made": "3 In–O"}, "formation_energy_eV": {"r²SCAN": 2.71, "HSE06": 2.75, "DD-PBE0": 2.72, "HISS": 2.61, "HSE06, relaxed": 2.72}}, {"charge": "−1", "searched_as": "H⁻ on metal", "starting_structures": "45, of which 12 went to another place or bonding and 14 gave electrons to the conduction band", "hydrogen_is": "H on metal", "hydrogen": [{"nearest_O_Å": 2.246, "its_metals": "Ga at 1.65 Å (4 O), In at 2.30 Å (6 O)", "Bader_charge_e": -0.5}], "from_the_chosen_site_Å": 2.28, "film's_change": {"furthest_move": "O by 0.98 Å", "move_over_0.5_Å": "8 O and 1 In", "bonds_broken": "5 In–O and 2 Ga–O", "bonds_made": "4 In–O"}, "atoms_within_3.5_Å_xyz": "H 0.00 0.00 0.00; Ga -1.44 0.45 -0.67; Ga -0.10 -2.20 -0.25; O 1.62 -1.55 0.17; In 2.26 0.43 -0.08; O -1.67 -1.40 -0.91; O 1.16 2.16 -0.50; O -1.63 1.79 0.70; O -0.61 0.92 -2.40; O -0.99 -0.51 2.51; O 1.68 0.95 1.96; In 0.20 2.49 1.39; Ga 0.85 -0.43 2.90; In 0.64 -1.05 -2.94; O 2.32 -0.09 -2.22; Ga 0.19 2.72 -2.00; O -0.48 -3.22 1.20; O 0.26 -2.87 -1.96", "H's_wavenumbers_cm⁻¹": [1672, 957, 702], "highest_filled_Kohn–Sham_level_with_over_8%_on_H,_where_near_or_over_the_valence_edge_eV": {"r²SCAN": -1.03, "HSE06": -1.83, "DD-PBE0": -2.73, "HISS": -2.61, "HSE06, relaxed": -1.98}, "formation_energy_eV": {"r²SCAN": 1.99, "HSE06": 1.74, "DD-PBE0": 1.31, "HISS": 1.23, "HSE06, relaxed": 1.69}, "of_which_the_images'_correction_in_r²SCAN_eV": 0.11, "a_lower_form_one_hop_away": {"hop": "H moves among the metals", "barrier_in_r²SCAN_eV": 0.29, "formation_energy_eV": {"r²SCAN": 1.45, "HSE06": 1.21, "DD-PBE0": 0.77, "HISS": 0.59, "HSE06, relaxed": 1.16}}}, {"charge": "−1", "searched_as": "a hydroxyl beside two trapped electrons", "starting_structures": "94, of which 51 gave electrons to the conduction band, 21 went to another place or bonding and 1 trapped their charge elsewhere in the film", "hydrogen_is": "a hydroxyl", "hydrogen": [{"nearest_O_Å": 1.001, "next_O_Å": 1.61, "between_those_O_Å": 2.61, "nearest_O's_metals": "Ga at 1.98 Å (5 O), Ga at 2.04 Å (5 O), In at 2.44 Å (5 O)", "Bader_charge_e": 0.62}], "trapped_electrons": {"of_the_highest_filled_level": "Ga with 3 O has 22% (and gains 0.61 e), In with 5 O has 16% (and gains 0.46 e)", "closest_of_those_metals": "Ga–In at 2.68 Å, against 3.28 in the perfect film"}, "from_the_chosen_site_Å": 2.4, "film's_change": {"furthest_move": "O by 1.99 Å", "move_over_0.5_Å": "9 O, 1 Ga and 2 In", "bonds_broken": "7 In–O and 3 Ga–O", "bonds_made": "3 In–O and 3 Ga–O"}, "atoms_within_3.5_Å_xyz": "H 0.00 0.00 0.00; O 0.26 -0.06 -0.96; O -0.46 0.16 1.54; Ga -1.14 1.03 -1.81; Ga -0.47 -1.89 -1.49; Ga 1.39 0.28 2.01; O -1.07 2.25 -0.33; O -0.16 -2.56 0.21; Ga -1.31 -1.45 1.98; In 2.59 0.69 -1.01; O 2.16 1.61 0.99; O -1.74 -0.75 -2.31; In -1.96 1.79 1.50; O 2.14 -1.36 1.73; In 0.69 3.13 0.32; O -2.81 -1.48 0.95; O 1.61 2.55 -1.50", "H's_wavenumbers_cm⁻¹": [2976, 1153, 1077], "trapped_electrons'_Kohn–Sham_level_eV": {"r²SCAN": 0.03, "HSE06": -0.43, "DD-PBE0": -1.23, "HISS": -0.86, "HSE06, relaxed": -0.67}, "formation_energy_eV": {"r²SCAN": 1.65, "HSE06": 1.36, "DD-PBE0": 0.98, "HISS": 1.07, "HSE06, relaxed": 1.32}, "of_which_the_images'_correction_in_r²SCAN_eV": 0.11, "relaxed_at_+1,_in_r²SCAN_at_the_lower_cutoff": {"over_the_form_given_at_+1_eV": 0.63, "film's_furthest_atom_from_its_first_place_Å": 1.73}}], "level_(+1/−1)_from_the_conduction_edge_eV": {"r²SCAN": 1.15, "HSE06": 0.99, "DD-PBE0": 0.62, "HISS": 0.73, "HSE06, relaxed": 0.95}, "that_level_with_each_form_at_−1_eV": {"searched as H⁻ on metal": {"r²SCAN": 1.32, "HSE06": 1.18, "DD-PBE0": 0.78, "HISS": 0.81, "HSE06, relaxed": 1.14}, "searched as a hydroxyl beside two trapped electrons": {"r²SCAN": 1.15, "HSE06": 0.99, "DD-PBE0": 0.62, "HISS": 0.73, "HSE06, relaxed": 0.95}}, "that_level_with_the_lower_forms_one_hop_away_eV": {"r²SCAN": 1.05, "HSE06": 0.92, "DD-PBE0": 0.51, "HISS": 0.49, "HSE06, relaxed": 0.87}, "stable_charge_at_the_conduction_edge,_before_any_hop": {"r²SCAN": "+1", "HSE06": "+1", "DD-PBE0": "+1", "HISS": "+1", "HSE06, relaxed": "+1"}, "those_methods_agree_on_it": true, "notes": ["At charge +1, it settled outside the places or the bonding that were searched, and the values are for where it went.", "At charge +1, it settled further once its search was pooled with another in this cell.", "In the first form at −1, the film doesn't go back once the defect is undone, but in r²SCAN stays 0.30 eV over where it began.", "In the second form at −1, in r²SCAN, the highest filled level lies over the conduction edge or within 0.3 eV of it, so in a larger cell the band may take its electrons.", "In the second form at −1, the film doesn't go back once the defect is undone, but in r²SCAN stays 0.76 eV over where it began."], "note_on_the_runs": "A run of rough relaxations has up to four, with the time of all and the steps of the longest.", "run_times": ["rough r²SCAN relaxations of a search, in our DFT code, 33 runs (180 to 181 atoms): 61 to 693 s each on 8 vCPUs (AMD EPYC).", "relaxations with a learned potential, and not DFT, 2 runs (181 atoms): 7 to 9 s each on one shared H100.", "rough r²SCAN relaxations of a search, in our DFT code, 27 runs (180 to 181 atoms): 146 to 3,096 s each on 4 vCPUs (AMD EPYC, AMD EPYC 9755, Intel Xeon).", "r²SCAN relaxation and single point, in our DFT code, 7 runs (180 to 181 atoms): 220 to 418 s each on 8 vCPUs (AMD EPYC, AMD EPYC 9755, Intel Xeon).", "single points in HSE06, DD-PBE0, HISS, with the search for lower states, in our DFT code, 2 runs (181 atoms): 39 to 66 s each on one H100.", "HSE06 relaxation and single point, in our DFT code, 2 runs (181 atoms): 23 to 24 s each on one H100.", "r²SCAN force constants by finite differences, in our DFT code, 3 runs (181 atoms): 369 to 1,350 s each on 8 vCPUs (AMD EPYC, AMD EPYC 9755, Intel Xeon).", "single points in HSE06, DD-PBE0, HISS, with the search for lower states, in our DFT code, 3 runs (180 to 181 atoms): 38 to 81 s each on one H200.", "HSE06 relaxation and single point, in our DFT code, 3 runs (180 to 181 atoms): 20 to 40 s each on one H200.", "the molecule H₂ in each method, in our DFT code (2 atoms): 149 s on 8 vCPUs (AMD EPYC).", "rough r²SCAN relaxations of a search, in our DFT code (180 atoms): 9 s on one H200.", "r²SCAN relaxation and single point, in our DFT code (180 atoms): 14 s on one H200.", "single points in r²SCAN, HSE06, DD-PBE0, HISS, with the search for lower states, in our DFT code (180 atoms): 132 s on one H200.", "single points in HSE06, with the search for lower states, in our DFT code (180 atoms): 41 s on one H200."]}